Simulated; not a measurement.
{"formula": "Na2AgPaCl8", "space_group": "P2/m", "property": "Bader charges", "method": {"name": "r²SCAN+rVV10, with Bader's analysis of the density", "program": "our DFT code", "known_error": "In our tests on over 100 crystals, our DFT code's and VASP's mean charges of an element differed by 0.01 e in the median, and by about 0.3 e at most, in perchlorates, where our DFT code's match a calculation with all the electrons."}, "notes": ["Sites are numbered by element in the order of the structure's list, and are given only where an element's atoms differ by 0.05 e or more.", "A Bader charge is not an oxidation state: in a salt it's usually smaller, and in an alloy it also counts how the atoms share the space.", "Our own script averages the atoms' charges, and gives any maximum of the density on a bond between two like atoms of a non-metal or metalloid to those atoms.", "The values leave out spin–orbit coupling.", "The remaining notes are on the crystal's structure and ground state.", "Few compounds of Pa have been made, so a missing competing phase is likelier than usual.", "Where empty 5f levels set the gap, that in r²SCAN+rVV10 can be far narrower than a hybrid functional's, and we haven't tested it against measurement.", "With spin–orbit coupling a gap in r²SCAN+rVV10 is usually too narrow, so it needn't be nearer the real one than the gap without."], "structure": {"cell": {"a": 6.055, "b": 8.529, "c": 6.389, "beta": 94.02}, "sites": [["Na", "2i", 0, 0.2229, 0], ["Ag", "1g", 0.5, 0, 0.5], ["Pa", "1h", 0.5, 0.5, 0.5], ["Cl", "2m", 0.2429, 0, 0.193], ["Cl", "2n", 0.2394, 0.5, 0.1638], ["Cl", "4o", 0.2658, 0.288, 0.6563]], "relaxed_in": "r²SCAN+rVV10", "starting_structure": "a calculated one from the Alexandria database"}, "values": {"mean_charges_e": {"Na": 0.89, "Ag": 0.6, "Pa": 2.67, "Cl": -0.63}, "charges_of_unlike_sites_e": {"Cl1": -0.73, "Cl2": -0.63, "Cl3": -0.58}, "mean_basin_volumes_Å3": {"Na": 9.6, "Ag": 22.3, "Pa": 17.6, "Cl": 33.3}}, "ground_state": {"method": "r²SCAN+rVV10", "program": "our DFT code", "energy_above_hull_meV_per_atom": 60, "magnetic_order": "none"}, "run_times": {"this_property": ["Our DFT code, r²SCAN+rVV10 single point with Bader charges (12 atoms, 108 k-points): 9 s on 16 vCPUs (Intel Xeon)."]}}